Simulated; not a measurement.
{"formula": "MgHg", "space_group": "Pm-3m", "property": "Bader charges", "method": {"name": "r²SCAN, with Bader's analysis of the density", "program": "our DFT code", "known_error": "In our tests on over 100 crystals, our DFT code's and VASP's mean charges of an element differed by 0.01 e in the median, and by about 0.3 e at most, in perchlorates, where our DFT code's match a calculation with all the electrons."}, "notes": ["A Bader charge is not an oxidation state: in a salt it's usually smaller, and in an alloy it also counts how the atoms share the space.", "Our own script averages the atoms' charges, and gives any maximum of the density on a bond between two like atoms of a non-metal or metalloid to those atoms.", "Electrons between the atoms, as in an electride, count as an atom's unless the density has a maximum there.", "The values leave out spin–orbit coupling."], "values": {"mean_charges_e": {"Mg": 1.56, "Hg": -1.56}, "mean_basin_volumes_Å3": {"Mg": 6.8, "Hg": 34.3}}, "structure": {"cell": {"a": 3.451}, "sites": [["Mg", "1a", 0, 0, 0], ["Hg", "1b", 0.5, 0.5, 0.5]], "relaxed_in": "r²SCAN", "starting_structure": "a measured one from the Crystallography Open Database"}, "ground_state": {"method": "r²SCAN", "program": "our DFT code", "energy_above_hull_meV_per_atom": 0, "magnetic_order": "none"}, "run_times": {"this_property": ["Our DFT code, r²SCAN single point with Bader charges (2 atoms, 5,324 k-points): 3 s on 4 vCPUs (AMD EPYC)."]}}